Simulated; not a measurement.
{"formula": "Ca2InMoO6", "space_group": "P2_1/c", "property": "electric field gradients and quadrupole couplings", "method": {"name": "r²SCAN+U (U = 2.7 eV on Mo)", "program": "dft", "known_error": "In our tests on 74 crystals, none a known magnet or with a U, 83 quadrupole couplings lay typically 10% from the measured ones, but small ones can be far off, and in four salts with nearly degenerate d orbitals Fe's Mössbauer splittings were mostly 1.6 to 3 times too large."}, "notes": ["The gradients are for atoms at rest. Vzz is the tensor's principal value of largest size. A coupling is the size of eQVzz/h, for the isotope's tabulated quadrupole moment Q (Stone, IAEA, INDC(NDS)-0833, 2021). A site's number counts its element's sites in the structure's order.", "Spin–orbit coupling is left out, which can move the gradients at and beside In. In our tests it moved some heavy elements' by next to nothing, and Bi's in Bi₂Se₃ by over half.", "The gradients are those of the magnetic state, whose order, uneven filling of the orbitals or slight distortion can give a site a gradient or an asymmetry that the structure's symmetry forbids. Where it makes a site's atoms differ, the largest is given. An NQR line leaves out the hyperfine field of that order, which would split it.", "The remaining notes are on the crystal's structure and ground state.", "The gap in r²SCAN+U may be too narrow, but a U on Mo or W can also open a gap in a crystal that is really a metal.", "r²SCAN+U can choose the wrong magnetic order, or give one to a crystal that really has none.", "A U can give moments to a compound with one d electron that really has none, as it does the metal SrVO₃, and VO₂, whose ions really pair."], "caution": "The crystal's structure or ground state is in some doubt; see the notes after the results.", "structure": {"cell": {"a": 5.47, "b": 5.721, "c": 9.57, "beta": 124.32}, "sites": [["Ca", "4e", 0.2618, 0.057, 0.7499], ["In", "2a", 0, 0, 0], ["Mo", "2d", 0.5, 0, 0.5], ["O", "4e", 0.153, 0.0456, 0.2594], ["O", "4e", 0.2643, 0.6828, 0.0483], ["O", "4e", 0.3746, 0.2083, 0.0614]], "relaxed_in": "r²SCAN+U (U = 2.7 eV on Mo)", "starting_structure": "a calculated one from the Alexandria database"}, "values": {"sites": {"Ca": {"Vzz_1e21_V_per_m2": -2.88, "asymmetry": 0.67, "isotope": "43Ca", "quadrupole_coupling_size_MHz": 2.84, "highest_NQR_line_MHz": 0.581}, "In": {"Vzz_1e21_V_per_m2": 7.61, "asymmetry": 0.4, "Vzz_axis": "towards a neighbouring O", "isotope": "115In", "quadrupole_coupling_size_MHz": 142, "highest_NQR_line_MHz": 23.4}, "Mo": {"Vzz_1e21_V_per_m2": 6.15, "asymmetry": 0.31, "isotope": "95Mo", "quadrupole_coupling_size_MHz": 3.27, "highest_NQR_line_MHz": 0.965}, "O1": {"Vzz_1e21_V_per_m2": 5.84, "asymmetry": 0.35, "isotope": "17O", "quadrupole_coupling_size_MHz": 3.62, "highest_NQR_line_MHz": 1.06}, "O2": {"Vzz_1e21_V_per_m2": 2.81, "asymmetry": 0.59, "isotope": "17O", "quadrupole_coupling_size_MHz": 1.74, "highest_NQR_line_MHz": 0.493}, "O3": {"Vzz_1e21_V_per_m2": 5.5, "asymmetry": 0.57, "isotope": "17O", "quadrupole_coupling_size_MHz": 3.4, "highest_NQR_line_MHz": 0.967}}}, "ground_state": {"method": "r²SCAN+U", "program": "dft", "energy_above_hull_meV_per_atom": 20, "magnetic_order": "antiferromagnetic"}, "notes_on_the_results": {"notes": ["By Löwdin's projections, In's p orbital along the axis of Vzz holds 0.41 electrons, and the two across it 0.42 each on average. These counts move charge from anions to cations, so they compare only between sites with like neighbours, and to about 0.03 electron. In our tests an imbalance of under 0.2 electron followed the gradient poorly.", "The remaining notes are on the crystal's structure and ground state.", "The electrons with a U may settle in several states, and this is the lowest that a search found in this cell."]}, "run_times": {"this_property": ["r²SCAN+U single point with electric field gradients (40 atoms, 80 k-points, spin-polarised): 96 s on 16 vCPUs (Intel Xeon).", "r²SCAN+U single point (40 atoms, 80 k-points, spin-polarised): 80 s on 16 vCPUs (AMD EPYC).", "Together these used 47 vCPU-minutes."]}}